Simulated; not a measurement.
{"formula": "C28H24N6", "space_group": "P-1", "property": "electric field gradients and quadrupole couplings", "method": {"name": "r²SCAN+rVV10", "program": "dft", "known_error": "In our tests on 74 crystals, 83 quadrupole couplings of various elements lay typically 10% from the measured ones, and within 25% four times in five, though small ones can be far off."}, "notes": ["The gradients are for atoms at rest. Vzz is the tensor's principal value of largest size. A coupling is the size of eQVzz/h, for the isotope's tabulated quadrupole moment Q (Stone, IAEA, INDC(NDS)-0833, 2021). A site's number counts its element's sites in the structure's order.", "Our tests had no ²H, and no ¹⁴N in a molecule. Where water or a CH₃, NH₃ or NH₄ group turns, a measured coupling is an average, and can be far smaller.", "The remaining notes are on the crystal's structure and ground state.", "In a crystal of molecules, the gap in r²SCAN+rVV10 was typically 35 to 45% narrower than by G₀W₀ in our tests."], "caution": "Some of these results are doubtful; see the notes after them.", "values": {"sites": {"C1": {"Vzz_1e21_V_per_m2": 3.54, "asymmetry": 0.11}, "C2": {"Vzz_1e21_V_per_m2": 3.07, "asymmetry": 0.53}, "C3": {"Vzz_1e21_V_per_m2": 2.32, "asymmetry": 0.6}, "C4": {"Vzz_1e21_V_per_m2": 3.19, "asymmetry": 0.03}, "C5": {"Vzz_1e21_V_per_m2": -1.99, "asymmetry": 0.22}, "C6": {"Vzz_1e21_V_per_m2": 2.62, "asymmetry": 0.19}, "C7": {"Vzz_1e21_V_per_m2": 2.99, "asymmetry": 0.55}, "C8": {"Vzz_1e21_V_per_m2": -2.06, "asymmetry": 0.6}, "C9": {"Vzz_1e21_V_per_m2": 2.43, "asymmetry": 0.17}, "C10": {"Vzz_1e21_V_per_m2": -2.72, "asymmetry": 0.14}, "C11": {"Vzz_1e21_V_per_m2": 2.23, "asymmetry": 0.35}, "C12": {"Vzz_1e21_V_per_m2": 0.71, "asymmetry": 0.98}, "C13": {"Vzz_1e21_V_per_m2": 2.78, "asymmetry": 0.12}, "C14": {"Vzz_1e21_V_per_m2": 3.55, "asymmetry": 0.24}, "H1": {"Vzz_1e21_V_per_m2": 2.79, "asymmetry": 0.08, "isotope": "2H", "quadrupole_coupling_size_MHz": 0.193, "highest_NQR_line_MHz": 0.148}, "H2": {"Vzz_1e21_V_per_m2": 2.85, "asymmetry": 0.04, "isotope": "2H", "quadrupole_coupling_size_MHz": 0.197, "highest_NQR_line_MHz": 0.15}, "H3": {"Vzz_1e21_V_per_m2": 2.9, "asymmetry": 0.07, "isotope": "2H", "quadrupole_coupling_size_MHz": 0.2, "highest_NQR_line_MHz": 0.154}, "H4": {"Vzz_1e21_V_per_m2": 2.83, "asymmetry": 0.06, "isotope": "2H", "quadrupole_coupling_size_MHz": 0.195, "highest_NQR_line_MHz": 0.149}, "H5": {"Vzz_1e21_V_per_m2": 2.78, "asymmetry": 0.07, "isotope": "2H", "quadrupole_coupling_size_MHz": 0.192, "highest_NQR_line_MHz": 0.148}, "H6": {"Vzz_1e21_V_per_m2": 2.71, "asymmetry": 0.04, "isotope": "2H", "quadrupole_coupling_size_MHz": 0.188, "highest_NQR_line_MHz": 0.142}, "H7": {"Vzz_1e21_V_per_m2": 2.88, "asymmetry": 0.07, "isotope": "2H", "quadrupole_coupling_size_MHz": 0.199, "highest_NQR_line_MHz": 0.153}, "H8": {"Vzz_1e21_V_per_m2": 2.82, "asymmetry": 0.08, "isotope": "2H", "quadrupole_coupling_size_MHz": 0.195, "highest_NQR_line_MHz": 0.15}, "H9": {"Vzz_1e21_V_per_m2": 2.74, "asymmetry": 0.08, "isotope": "2H", "quadrupole_coupling_size_MHz": 0.19, "highest_NQR_line_MHz": 0.146}, "H10": {"Vzz_1e21_V_per_m2": 2.6, "asymmetry": 0.07, "isotope": "2H", "quadrupole_coupling_size_MHz": 0.18, "highest_NQR_line_MHz": 0.138}, "H11": {"Vzz_1e21_V_per_m2": 2.7, "asymmetry": 0.03, "isotope": "2H", "quadrupole_coupling_size_MHz": 0.187, "highest_NQR_line_MHz": 0.142}, "H12": {"Vzz_1e21_V_per_m2": 2.7, "asymmetry": 0.07, "isotope": "2H", "quadrupole_coupling_size_MHz": 0.186, "highest_NQR_line_MHz": 0.143}, "N1": {"Vzz_1e21_V_per_m2": -7.24, "asymmetry": 0.21, "Vzz_axis": "at 52° to its shortest bond (to C)", "isotope": "14N", "quadrupole_coupling_size_MHz": 3.58, "highest_NQR_line_MHz": 2.87}, "N2": {"Vzz_1e21_V_per_m2": -9.92, "asymmetry": 0.35, "Vzz_axis": "at 59° to its shortest bond (to C)", "isotope": "14N", "quadrupole_coupling_size_MHz": 4.9, "highest_NQR_line_MHz": 4.11}, "N3": {"Vzz_1e21_V_per_m2": -6.51, "asymmetry": 0.05, "Vzz_axis": "at 86° to its shortest bond (to C)", "isotope": "14N", "quadrupole_coupling_size_MHz": 3.22, "highest_NQR_line_MHz": 2.45}}}, "structure": {"cell": {"a": 6.632, "b": 9.229, "c": 9.694, "alpha": 70.27, "beta": 70.25, "gamma": 89.17}, "sites": [["C", "2i", 0.005, 0.2413, 0.0649], ["C", "2i", 0.0434, 0.1533, 0.3156], ["C", "2i", 0.035, 0.7411, 0.7913], ["C", "2i", 0.1253, 0.1249, 0.0324], ["C", "2i", 0.1357, 0.6114, 0.7519], ["C", "2i", 0.1701, 0.3007, 0.6164], ["C", "2i", 0.1976, 0.0276, 0.146], ["C", "2i", 0.186, 0.4196, 0.6718], ["C", "2i", 0.3377, 0.2087, 0.6004], ["C", "2i", 0.3657, 0.4421, 0.7121], ["C", "2i", 0.4626, 0.6465, 0.3084], ["C", "2i", 0.465, 0.5807, 0.9743], ["C", "2i", 0.4805, 0.7641, 0.3644], ["C", "2i", 0.4811, 0.6429, 0.8032], ["H", "2i", -0.011, 0.8388, 0.5699], ["H", "2i", 0.0482, 0.6788, 0.0234], ["H", "2i", 0.0326, 0.2842, 0.5848], ["H", "2i", 0.1656, 0.1121, 0.9195], ["H", "2i", 0.2933, 0.9355, 0.1243], ["H", "2i", 0.3009, 0.5798, 0.052], ["H", "2i", 0.33, 0.1148, 0.5579], ["H", "2i", 0.3202, 0.6234, 0.2846], ["H", "2i", 0.3523, 0.8379, 0.3803], ["H", "2i", 0.358, 0.3668, 0.2722], ["H", "2i", 0.4325, 0.3371, 0.0121], ["H", "2i", 0.4571, 0.7654, 0.7682], ["N", "2i", 0.0462, 0.5276, 0.6965], ["N", "2i", 0.1563, 0.0401, 0.2861], ["N", "2i", 0.3275, 0.5639, 0.7665]], "relaxed_in": "r²SCAN+rVV10", "starting_structure": "a measured one from the Crystallography Open Database"}, "ground_state": {"method": "r²SCAN+rVV10", "program": "dft", "energy_above_hull_meV_per_atom": 180, "magnetic_order": "none"}, "notes_on_the_results": {"notes": ["By Löwdin's projections, N1's p orbital along the axis of Vzz holds 1.57 electrons, and the two across it 1.18 each on average; N2's p orbital along the axis of Vzz holds 1.62 electrons, and the two across it 1.14 each on average; N3's p orbital along the axis of Vzz holds 1.51 electrons, and the two across it 1.19 each on average. These counts move charge from anions to cations, so they compare only between sites with like neighbours, and to about 0.03 electron. In our tests such counts followed large changes of a gradient, but not always those of about 10%.", "Where the asymmetry is near 1, Vzz's sign and axis say little.", "The remaining notes are on the crystal's structure and ground state.", "Its volume ends 6% smaller than in the measured structure from which it began. The calculation leaves out thermal and zero-point expansion."]}, "run_times": {"this_property": ["r²SCAN+rVV10 single point with electric field gradients (58 atoms, 80 k-points): 21 s on 16 vCPUs (AMD EPYC).", "r²SCAN+rVV10 single point (58 atoms, 80 k-points): 34 s on 16 vCPUs (AMD EPYC).", "Together these used 15 vCPU-minutes."]}}